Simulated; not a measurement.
{"formula": "ZnSiO3", "space_group": "Pbca", "property": "large polarons", "method": {"name": "r²SCAN, by Fröhlich's model and Feynman's solution of it, from the band masses, the Born charges and the vibrations at Γ", "program": "dft", "known_error": "In our tests on six simple semiconductors and halides, the electrons' coupling lay within 20% of the value that follows from measurements in five (listed by Devreese, arXiv:cond-mat/0004497) and was half of it in CuCl (whose measured phonon we took from memory), and holes, edges of d or f bands and compounds of Pb, Bi or Po weren't tested."}, "notes": ["Masses are in electron masses, at the polar phonons' energy from each band edge, and α is the Fröhlich coupling. The model leaves out short-range forces, which can trap a carrier whatever its α.", "The remaining notes are on the crystal's structure and ground state.", "The measured crystal that matches it was made under high pressure, and may be only metastable at normal pressure.", "The gap in r²SCAN is typically 20 to 30% too narrow, by our tests."], "values": {"electron_frohlich_coupling": 2.05, "electron_polaron_binding_meV": 137, "electron_polaron_mass_m_e": 0.64, "hole_frohlich_coupling": null, "hole_polaron_binding_meV": null, "hole_polaron_mass_m_e": null, "mean_longitudinal_polar_phonon_meV": 65}, "structure": {"cell": {"a": 5.295, "b": 18.203, "c": 9.198}, "sites": [["Zn", "8c", 0.0857, 0.1262, 0.1415], ["Zn", "8c", 0.0889, 0.1237, 0.4852], ["Si", "8c", 0.0951, 0.7251, 0.6643], ["Si", "8c", 0.2186, 0.0272, 0.8339], ["O", "8c", 0.0663, 0.552, 0.715], ["O", "8c", 0.0974, 0.6852, 0.1662], ["O", "8c", 0.1234, 0.6882, 0.5057], ["O", "8c", 0.161, 0.1966, 0.757], ["O", "8c", 0.2114, 0.5675, 0.985], ["O", "8c", 0.2211, 0.5623, 0.3392]], "relaxed_in": "r²SCAN", "starting_structure": "a measured one from the Crystallography Open Database"}, "ground_state": {"method": "r²SCAN", "program": "dft", "energy_above_hull_meV_per_atom": 29, "magnetic_order": "none"}, "notes_on_the_results": {"notes": ["ε∞ is 3.06 and ε₀ is 8.27, and 1/ε∞ − 1/ε₀, as a mean over directions, is 0.205. The longitudinal polar modes that screen most lie between 26 and 139 meV. One mean stands for them only roughly.", "Electrons, at Γ: the conductivity mass is 0.43, and α uses ⟨√m⟩² = 0.43. Summed over the polar modes, α is 2.05, and with a mean phonon of 65 meV the length √(ħ/2mω) is 11.7 Å. The polaron is bound by 137 meV, and its mass is 0.64.", "Holes, at Γ: by our interpolation, one of their bands is flat, or curves the other way, in some direction, so no mass is given, and the model isn't applied.", "Each band within 0.12 eV of an edge is calculated out to 0.4 Å⁻¹ from it, and interpolated smoothly between the calculated directions. The conductivity mass is from the carriers' mean squared speed in those bands, by Boltzmann's weights. Their kT is set to two fifths of the phonons' energy, so that a parabolic band's current would be carried at that energy.", "For the coupling and the range of masses, a band is taken as a parabola in each direction, which understates α and the polaron's mass where it flattens further out. Where it doesn't reach the phonons' energy, the parabola is fitted where it comes nearest to that, and is rough. In the coupling, a split-off band counts by its Boltzmann factor at 300 K, or is left out if it's over 0.04 eV away and flat in some direction. A polaron's mass is the conductivity mass times the factor that Feynman's whole solution gives for the ellipsoid that best fits its band."]}, "run_times": {"this_property": ["r²SCAN DFPT Γ-point phonons, permittivity and Born charges with their ground state (80 atoms, 12 k-points, further k-points of its own for the field's response): 8.4 min on 16 vCPUs (AMD EPYC).", "r²SCAN single point with band energies, 4 runs (80 atoms, 12 k-points): from 17 s (bands at 6 k-points) to 49 s (bands at 56 k-points) on 16 vCPUs (AMD EPYC), summing to 2.2 min.", "r²SCAN single point with band energies (80 atoms, 12 k-points, bands at 169 k-points): 5.3 min on 16 vCPUs (Intel Xeon).", "Together these used 4.3 vCPU-hours."]}}